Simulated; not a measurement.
{"formula": "CaZrO3", "space_group": "R-3", "property": "effective masses", "method": {"name": "r²SCAN without spin–orbit coupling or phonons, as the bare bands' conductivity masses, averaged over each edge's carriers at 300 K", "program": "The DFT code and BoltzTraP2 26.3.1", "known_error": "We have no test on bands as narrow as its holes', whose masses depend strongly on the functional, and whose real carriers often hop as small polarons, while in our tests the electrons' masses of 12 semiconductors were 8% off HSE06's."}, "notes": ["A carrier's mass is the harmonic mean over directions.", "The distance to the next band is the least at one k-point, among the states within 0.1 eV of the edge.", "Coordinates of k are in the reciprocal axes of the conventional cell.", "The remaining notes are on the crystal's structure and ground state.", "The gap in r²SCAN is typically 20 to 30% too narrow, by our tests."], "values": {"electron_mass_mₑ": 2.7, "electron_masses_by_direction_mₑ": {"in the ab plane": 2.0, "along c": 8.0}, "electron_density_of_states_mass_mₑ": 11, "effective_density_of_conduction_states_at_300_K_per_cm3": 9.8e+20, "conduction_bottom_at": "near k = (0.58, −0.19, 0.11)", "distance_to_the_next_conduction_band_eV": 0.01, "hole_mass_mₑ": 4.6, "hole_masses_by_direction_mₑ": {"in the ab plane": 4.0, "along c": 6.4}, "hole_density_of_states_mass_mₑ": 16, "effective_density_of_valence_states_at_300_K_per_cm3": 1.6e+21, "valence_top_at": "near k = (0.01, 0.39, 0.62)", "distance_to_the_next_valence_band_eV": 0.0}, "structure": {"cell": {"a": 5.58, "c": 15.2}, "sites": [["Ca", "6c", 0, 0, 0.1387], ["Zr", "6c", 0, 0, 0.3514], ["O", "18f", 0.0214, 0.3903, 0.923]], "relaxed_in": "r²SCAN", "starting_structure": "a calculated one from the Open Quantum Materials Database"}, "ground_state": {"method": "r²SCAN", "program": "dft", "energy_above_hull_meV_per_atom": 17, "magnetic_order": "none"}, "notes_on_the_results": {"notes": ["The remaining notes are on the crystal's structure and ground state.", "The crystal lies 17 meV per atom above another structure of this formula, a measured one (COD 1532747) in space group Pnma."]}, "run_times": {"this_property": ["r²SCAN single point with band energies, 2 runs (10 atoms, 4×4×4 k-mesh): 6 s (bands at 2 k-points) and 8 s (bands at 74 k-points) on 4 vCPUs (AMD EPYC).", "r²SCAN single point with band energies, 4 runs (10 atoms, 4×4×4 k-mesh): from 8 s (bands at 264 k-points) to 16 s (bands at 320 k-points) on 16 vCPUs (AMD EPYC), summing to 43 s.", "BoltzTraP2, band interpolation and Boltzmann transport (10 atoms, 8 bands, 572 irreducible k-points): 18 s on 4 vCPUs (Intel Xeon).", "Together these used 14 vCPU-minutes."]}}